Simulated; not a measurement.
{"formula": "YPd2Zn2", "space_group": "P2_1/m", "property": "optical response and colour of a metal", "method": {"name": "r²SCAN", "program": "dft", "known_error": "In our tests on 21 metals, its reflectance near 633 nm missed the measured one by 4 percentage points in the median, but by 19 to 28 in copper, TiN and AuAl₂, and in an earlier test by 38 in VN."}, "notes": ["The spectrum is that of independent particles, without local fields or spin–orbit coupling. The free electrons' damping isn't calculated, but taken as 0.1 eV. The transitions between bands are smeared by 0.1 eV, and their lifetimes, which would smooth peaks and dips, are left out.", "A reflectance is a flat surface's at normal incidence, and the colour is that of its mirror reflection in daylight. They and ε are means over polarisations. The film is free-standing and has that mean ε, and the sunlight is AM1.5G. The sphere is far smaller than the wavelength, and a value for a range is a mean over photon energy. The dip is the lowest clear local minimum from 390 to 750 nm, and its place is only rough.", "The lowest plasmon is taken as the first energy at which ε₁ rises through zero with an ε₂ under 2, or under 5 if that zero is sharp. The strongest peak of energy loss can lie far higher. Over 8 eV ε₁ often grazes zero, so the plasmon can be many eV wide, and another zero could have counted. Its energy hasn't been tested against measurement."], "structure": {"cell": {"a": 4.822, "b": 4.535, "c": 8.209, "beta": 98.92}, "sites": [["Y", "2e", 0.2156, 0.25, 0.265], ["Pd", "2e", 0.1188, 0.25, 0.9028], ["Pd", "2e", 0.7982, 0.25, 0.5105], ["Zn", "2e", 0.3288, 0.25, 0.6414], ["Zn", "2e", 0.6446, 0.25, 0.9923]], "relaxed_in": "r²SCAN", "starting_structure": "a calculated one from the Alexandria database"}, "values": {"unscreened_plasma_energy_of_free_electrons_eV": 4.68, "least_unscreened_plasma_energy_over_polarisations_eV": 3.86, "polarisation_of_plasmon_and_onset": "in the direction in which the crystal conducts best", "lowest_plasmon_eV": 10.75, "interband_onset_eV": null, "reflectance_percent": {"450 nm": 41, "550 nm": 50, "633 nm": 61, "650 nm": 63}, "permittivity_at_633_nm": {"ε1": -7.6, "ε2": 11}, "dip_in_reflectance": {"wavelength_nm": 440, "reflectance_percent": 41}, "interband_ε2": {"0.5 eV": 83, "0.75 eV": 49, "1 eV": 29, "1.25 eV": 20, "1.5 eV": 17, "2 eV": 10, "3 eV": 9.8, "5 eV": 6.4}, "plasmonic_quality_−ε1/ε2_at_633_nm": 0.71, "colour_CIELAB": {"L*": 77, "a*": 7, "b*": 12, "C*": 14}, "sunlight_absorbed_by_an_opaque_piece_percent": 36, "daylight_through_a_10_nm_film_percent": 43, "width_of_hyperbolic_range_eV": 0.0, "absorption_of_a_small_sphere_in_water_um2_per_um3": {"400 to 700 nm": 25, "700 to 1350 nm": 5.1}, "mean_interband_ε2_from_800_to_2500_nm": 36}, "ground_state": {"method": "r²SCAN", "program": "dft", "energy_above_hull_meV_per_atom": 73, "magnetic_order": "none"}, "notes_on_the_results": {"notes": ["The free electrons' plasma energy is 4.68 eV (5.2 at 5° from a, 4.8 along b and 3.9 nearly perpendicular to the ab plane). The plasmon is given for light polarised in the direction in which the crystal conducts best. That polarisation's ε₁ first rises through zero at 2.72 eV, but with an ε₂ of 9.9 that is too damped to count as a plasmon. The lowest zero that is sharp, or has little loss, is the plasmon at 10.75 eV.", "Up to 8 eV, the mean ε₂ of the transitions between bands has a local peak of 9.8 at 3.0 eV. For light polarised in the direction in which the crystal conducts best, the ε₂ of the transitions between bands is already over 1 at 0.3 eV, the lowest energy that is looked at, so no onset is given. A clear window, in which it stays under 1 just above the plasmon, is looked for only where the plasmon lies under 5 eV.", "At 633 nm, by axis, ε is −11 + 13i along b, −7.1 + 8.4i along a and −5.0 + 10i perpendicular to the ab plane. Depending on the polarisation, the reflectance runs from 55 to 67%, a contrast of 12 points.", "The absorption of a small sphere of it in water has no strong, clear peak between 0.5 and 5 eV, but rises to 69 μm² per μm³ by 5 eV. The sphere's plasmon needs ε₁ near −3.5 and a small ε₂.", "From 2.45 eV to 3.75 eV, ε₁ is negative for one polarisation and positive for another, and that is the widest of several such stretches. But to count as hyperbolic it has to be larger in size than ε₂ in both, and no such range is 0.05 eV wide. Within that stretch it comes nearest at 3.10 eV, where ε is −1.7 + 10i at 31° from a and 1.6 + 9.0i along b."]}, "run_times": {"this_property": ["r²SCAN single point with independent-particle optics (10 atoms, 336 k-points, 168-point k-mesh for the optics, 156 bands, k·p interpolation between the k-points): 2.2 min on 4 vCPUs (AMD EPYC)."]}}